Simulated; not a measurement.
{"formula": "C12H16OSi", "space_group": "P2_1", "property": "relaxed structure and formation energy", "method": {"name": "r²SCAN+rVV10", "program": "dft", "known_error": "On molecular and organic crystals with hydrogen in our tests, none with a Hubbard U, it put 14 formation energies 0.1 eV per atom below their measured enthalpies, and made volumes 5% too small, on average. Its competing phases and elements may have used any of our builds. Put on one zero, their energies agreed within 0.13 meV per atom in nine of ten, but about one magnetic run in fifty ended in another state."}, "notes": ["The hull is built from a list of measured and predicted phases of these elements, in the same method. Most of those were relaxed by a learned potential and then loosely by DFT, which in a few left the potential's cell as it was.", "The formation energy leaves out zero-point energy, which matters with so much hydrogen.", "The cohesive energy is relative to free atoms, and not to free molecules.", "An organic compound can lie far above the hull and still keep, since its bonds change only over high barriers.", "The groups are judged by their atoms' distances, and leave out bonds to metals.", "A label such as H1 counts that element's sites, in the structure's order.", "Our list of phases has no other structure of this formula, so none was compared.", "In a crystal of molecules, the gap in r²SCAN+rVV10 was typically 35 to 45% narrower than by G₀W₀ in our tests."], "values": {"formation_energy_eV_per_atom": -0.088, "energy_above_hull_meV_per_atom": 248, "cohesive_energy_eV_per_atom": 4.67, "band_gap_eV": 2.95, "gap_is_direct": true, "least_direct_gap_eV": 2.95, "density_g_per_cm3": 1.26, "volume_Å3_per_atom": 8.99, "magnetic_order": "none", "covalent_groups_of_non_metals_per_formula_unit": {"C12H16OSi": 1}, "dimensions_of_bonding": 0, "is_polar": true, "nearest_neighbours_Å": {"H–C": 1.08, "C–O": 1.21, "C–C": 1.34, "Si–C": 1.86}, "neighbours": {"H1, H2, H3, H4, H5, H6, H7, H8, H9, H10, H11, H12, H13, H14, H15 and H16": "1 C at 1.08 to 1.09 Å", "Si": "4 C (1 at 1.86, 2 at 1.87 and 1 at 1.91 Å) [SiC₄ tetrahedron, angles 106 to 113°]", "C1 and C2": "1 H at 1.09 Å and 2 C at 1.35 to 1.45 Å (C–C–C 130°)", "C3, C10 and C11": "3 H at 1.09 Å and 1 Si at 1.86 to 1.87 Å", "C4, C5, C9 and C12": "1 H at 1.08 to 1.09 Å and 2 C (1 at 1.34 to 1.35 and 1 at 1.51 to 1.52 Å) (C–C–C 111 to 126°)", "C6": "1 O at 1.21 Å and 2 C at 1.52 Å", "C7": "1 H at 1.09 Å and 3 C (1 at 1.51 and 2 at 1.52 Å)", "C8": "3 C (1 at 1.51 and 2 at 1.52 Å) and 1 Si at 1.91 Å", "O": "1 C at 1.21 Å"}, "lowest_mixture_of_other_formulas": [{"formula": "CH4", "space_group": "I-43m", "share_of_atoms": 0.667, "formation_energy_eV_per_atom": -0.258, "structure_is_from": "the Materials Project"}, {"formula": "C", "share_of_atoms": 0.25}, {"formula": "SiO2", "space_group": "P3_221", "share_of_atoms": 0.05, "formation_energy_eV_per_atom": -3.055, "structure_is_from": "the Materials Project"}, {"formula": "SiC", "space_group": "P6_3mc", "share_of_atoms": 0.033, "formation_energy_eV_per_atom": -0.324, "structure_is_from": "the Materials Project"}], "energy_above_that_mixture_meV_per_atom": 248}, "structure": {"cell": {"a": 5.914, "b": 7.327, "c": 12.732, "beta": 101.99}, "sites": [["H", "2a", -0.0026, 0, 0.12], ["H", "2a", -0.0069, 0.4492, 0.6976], ["H", "2a", -0.021, 0.7503, 0.6471], ["H", "2a", 0.0012, 0.8832, 0.5338], ["H", "2a", 0.1129, 0.6588, 0.5458], ["H", "2a", 0.1877, 0.3333, 0.0291], ["H", "2a", 0.1744, 0.226, 0.6159], ["H", "2a", 0.2774, 0.2359, 0.2182], ["H", "2a", 0.3157, 0.5465, 0.402], ["H", "2a", 0.3557, 0.0343, 0.0238], ["H", "2a", 0.2966, 0.6802, 0.2223], ["H", "2a", 0.2883, 0.7233, 0.0197], ["H", "2a", 0.4333, 0.3755, 0.4954], ["H", "2a", 0.4212, 0.071, 0.3105], ["H", "2a", 0.4092, 0.0763, 0.5127], ["H", "2a", 0.4636, 0.6303, 0.8013], ["Si", "2a", 0.3777, 0.8692, 0.6622], ["C", "2a", 0.0937, 0.3776, 0.8638], ["C", "2a", 0.0888, 0.3467, 0.7505], ["C", "2a", 0.0897, 0.7821, 0.5908], ["C", "2a", 0.1994, 0.2818, 0.9505], ["C", "2a", 0.1917, 0.2159, 0.7024], ["C", "2a", 0.2341, -0.0019, 0.8516], ["C", "2a", 0.3428, 0.1106, 0.9492], ["C", "2a", 0.3392, 0.0604, 0.7584], ["C", "2a", 0.4349, 0.6421, 0.1826], ["C", "2a", 0.4468, 0.185, 0.2588], ["C", "2a", 0.4756, 0.4767, 0.4395], ["C", "2a", 0.4305, 0.6656, 0.0778], ["O", "2a", 0.0885, 0.8809, 0.8489]], "relaxed_in": "r²SCAN+rVV10", "before_relaxation": {"source": "a measured one from the Crystallography Open Database", "space_group": "P2_1", "cell": {"a": 6.157, "b": 7.419, "c": 12.987, "beta": 102}, "sites": [["H", "2a", 0.0014, 0, 0.1247], ["H", "2a", 0.0028, 0.4534, 0.7027], ["H", "2a", 0.0215, 0.7684, 0.6355], ["H", "2a", 0.03, 0.9169, 0.5471], ["H", "2a", 0.1386, 0.7226, 0.5396], ["H", "2a", 0.1504, 0.342, 0.0127], ["H", "2a", 0.1774, 0.2499, 0.6305], ["H", "2a", 0.3131, 0.2647, 0.2192], ["H", "2a", 0.3178, 0.556, 0.3854], ["H", "2a", 0.3254, 0.0597, 0.0126], ["H", "2a", 0.3288, 0.6961, 0.2033], ["H", "2a", 0.3419, 0.7262, 0.0207], ["H", "2a", 0.4292, 0.4194, 0.4766], ["H", "2a", 0.4301, 0.1214, 0.3051], ["H", "2a", 0.4544, 0.1086, 0.5362], ["H", "2a", 0.4613, 0.6683, 0.7934], ["Si", "2a", 0.3807, 0.902, 0.6659], ["C", "2a", 0.0807, 0.3976, 0.8614], ["C", "2a", 0.0864, 0.3691, 0.75], ["C", "2a", 0.1106, 0.8174, 0.5877], ["C", "2a", 0.1738, 0.3011, 0.9465], ["C", "2a", 0.1918, 0.2422, 0.7046], ["C", "2a", 0.2197, 0.0217, 0.8482], ["C", "2a", 0.3137, 0.1316, 0.9466], ["C", "2a", 0.3321, 0.0871, 0.7605], ["C", "2a", 0.454, 0.6649, 0.1748], ["C", "2a", 0.4559, 0.2172, 0.2571], ["C", "2a", 0.4588, 0.5094, 0.426], ["C", "2a", 0.462, 0.6844, 0.0735], ["O", "2a", 0.0826, 0.9024, 0.8415]]}}, "measured": ["Measured at 150 K: a = 6.157 Å, b = 7.419 Å, c = 12.987 Å and β = 102.00° (Blake et al., Chemical Communications, 2001; COD 7125534). The relaxed volume is 7.0% smaller. In the measured cell, the relaxed fractional coordinates put every atom but H within 0.22 Å of its measured place, and every H within 0.38 Å. A measured place of H is often rough, above all where it was found with X-rays, which hardly see H and put it too near the atom that it is bonded to."], "notes_on_the_results": {"notes": ["DFT reaches this structure both by itself and after a learned potential has taken the relaxation's first steps. No distortion of lower symmetry was looked for, except any that an order of spins or orbitals brings, so the crystal may be unstable against one.", "Its volume ends 7% smaller than in the measured structure from which it began. The calculation leaves out thermal and zero-point expansion.", "The strongest bonds, judged by their lengths, form separate H₁₆SiC₁₂O groups, and the shortest contact between those is H–H at 2.21 Å. Between atoms other than H it is C–C at 3.39 Å.", "The formation energy is relative to H₂ molecules, diamond Si, graphite and O₂ molecules.", "No moments survive from a start with parallel spins.", "The band gap is direct, at Γ. The valence bands are as high at the zone-boundary point k = (0, 0, 0.5), to within 0.01 eV. Here k is in the reciprocal axes of the conventional cell."]}, "run_times": {"relaxation_and_ground_state": ["The learned potential PET-MAD, first guess at the structure, which DFT may not use (60 atoms): 25 s on 4 vCPUs (Intel Xeon).", "r²SCAN+rVV10 single point, 2 runs (60 atoms, 24 k-points, spin-polarised): 17 s each on 16 vCPUs (AMD EPYC).", "r²SCAN+rVV10 relaxation, 3 runs (60 atoms): from 24 s (72 k-points, 2 steps) to 46 s (24 k-points, 14 steps) on 16 vCPUs (AMD EPYC), summing to 1.8 min.", "r²SCAN+rVV10 single point with band energies, 2 runs (60 atoms, 24 k-points): 19 s (bands at 13 k-points) and 28 s (bands at 54 k-points) on 16 vCPUs.", "Together these used 51 vCPU-minutes."]}}